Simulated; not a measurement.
{"formula": "Ra2PbCeO6", "space_group": "R-3", "property": "relaxed structure and formation energy", "method": {"name": "r²SCAN", "program": "dft", "known_error": "On oxides and halides in our tests, it missed measured formation enthalpies by 0.07 eV per atom and volumes by 1% on average."}, "notes": ["A learned potential took the relaxation's first steps, and DFT finished it. No distortion of lower symmetry was looked for, except any that an order of spins or orbitals brings, so the crystal may be unstable against one.", "The values with spin–orbit coupling rest on a further run, with no atom moved. All the others leave it out. In our tests on four compounds of Pb, formation energies lay 0.12 eV per atom below measured enthalpies on average without the coupling, and 0.03 below with it.", "The hull is built from a list of measured and predicted phases of these elements, in the same method. Most of those were relaxed by a learned potential and then loosely by DFT, which in a few left the potential's cell as it was.", "Without spin–orbit coupling, which lowers free atoms of Tl, Pb, Bi and Po, the cohesive energy is too high.", "The formation energy is relative to bcc Ra, fcc Pb, fcc Ce and O₂ molecules.", "Nearly all the compounds of Ra from which the hull is built are copies of like elements' compounds, so a missing competing phase is likelier than usual.", "Radium has no stable isotope, so this crystal is radioactive.", "The gap in r²SCAN is typically 20 to 30% too narrow, by our tests.", "With spin–orbit coupling a gap in r²SCAN is usually too narrow, so it needn't be nearer the real one than the gap without."], "caution": "Some of these results are doubtful; see the notes after them.", "values": {"formation_energy_eV_per_atom": -2.645, "energy_above_hull_meV_per_atom": 0, "cohesive_energy_eV_per_atom": 5.32, "band_gap_eV": 2.5, "gap_is_direct": true, "least_direct_gap_eV": 2.5, "density_g_per_cm3": 8.75, "volume_Å3_per_atom": 16.99, "magnetic_order": "none", "formation_energy_with_spin_orbit_eV_per_atom": -2.62, "band_gap_with_spin_orbit_eV": 2.33, "least_direct_gap_with_spin_orbit_eV": 2.33, "dimensions_of_bonding": 3, "is_polar": false, "nearest_neighbours_Å": {"Pb–O": 2.18, "Ce–O": 2.23, "Ra–O": 2.96}, "neighbours": {"Ra": "12 O (3 at 2.96, 6 at 3.11 and 3 at 3.27 Å) [RaO₁₂ cuboctahedron]", "Pb": "6 O at 2.18 Å [PbO₆ octahedron]", "Ce": "6 O at 2.23 Å [CeO₆ octahedron]", "O": "1 Pb at 2.18 Å, 1 Ce at 2.23 Å and 4 Ra (1 at 2.96, 2 at 3.11 and 1 at 3.27 Å)"}, "shortest_distances_of_other_pairs_Å": {"Ra–Pb": 3.8, "Ra–Ce": 3.8}, "lowest_mixture_of_other_formulas": [{"formula": "RaCeO3", "space_group": "Imma", "share_of_atoms": 0.5, "formation_energy_eV_per_atom": -3.37, "structure_is_by_analogy": true}, {"formula": "RaPbO3", "space_group": "I4/mcm", "share_of_atoms": 0.5, "formation_energy_eV_per_atom": -1.849, "structure_is_by_analogy": true}], "energy_above_that_mixture_meV_per_atom": -36}, "structure": {"cell": {"a": 6.223, "c": 15.201}, "sites": [["Ra", "6c", 0, 0, 0.2499], ["Pb", "3a", 0, 0, 0], ["Ce", "3b", 0, 0, 0.5], ["O", "18f", 0.0035, 0.4769, 0.7492]], "relaxed_in": "r²SCAN", "before_relaxation": {"source": "a guess, made by putting other elements into another crystal's structure, with its cell estimated from like compounds, by learned potentials and a fit to DFT's volumes", "space_group": "R-3", "cell": {"a": 6.271, "c": 15.252}, "sites": [["Ra", "6c", 0, 0, 0.2492], ["Pb", "3a", 0, 0, 0], ["Ce", "3b", 0, 0, 0.5], ["O", "18f", 0.0041, 0.446, 0.7495]]}}, "notes_on_the_results": {"notes": ["Through its 12 O, Ra shares faces with 6 Ra, 4 Pb and 4 Ce, and corners with 12 Ra. Through its 6 O, Pb shares faces with 8 Ra, and corners with 6 Ce. Through its 6 O, Ce shares faces with 8 Ra, and corners with 6 Pb.", "Another structure of this formula, one built by analogy with a form of Ba₂PbPuO₆, in space group Fm-3m, lies 1 meV per atom above the crystal, which counts as a tie, and has nearly the same volume.", "The relaxed crystal is itself among the listed phases, one built by analogy with a form of Ba₂PbCeO₆.", "No moments survive from a start with parallel spins.", "The band gap is direct, at the zone-boundary point k = (0, 0, 1.5). The valence bands are as high at a point near k = (0.26, 0, 1.09), to within 0.01 eV. The conduction bands are as low at Γ, to within 0.01 eV. Here k is in the reciprocal axes of the conventional cell."]}, "run_times": {"relaxation_and_ground_state": ["The learned potential PET-MAD, first guess at the structure, which DFT may not use (10 atoms): 10 s on 4 vCPUs (AMD EPYC).", "r²SCAN single point, 3 runs (10 atoms): from 13 s (6×6×6 k-mesh) to 39 s (4×4×4 k-mesh, spin-polarised) on 4 vCPUs (Intel Xeon), summing to 65 s.", "r²SCAN relaxation (10 atoms, 4×4×4 k-mesh, 7 steps): 65 s on 4 vCPUs (Intel Xeon).", "r²SCAN single point with band energies, 2 runs (10 atoms, 4×4×4 k-mesh): 21 s (bands at 80 k-points) and 25 s (bands at 53 k-points) on 4 vCPUs (Intel Xeon).", "r²SCAN+SOC single point with band energies, 2 runs (10 atoms, 50 k-points): 26 s (bands at 8 k-points) and 1.8 min (with a search for the band edges over many further k-points) on 16 vCPUs (Intel Xeon).", "Together these used 48 vCPU-minutes."]}}